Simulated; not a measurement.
{"material": "amorphous SiO₂/largely crystalline HfO₂ with an oxide layer of 75% Ba and 25% Dy", "family": "dipole layers between amorphous silica and largely crystalline hafnia", "design": {"dopant": "Ba", "codopant": "Dy", "share": 25}, "added_cations_1e14_per_cm2": {"Ba": 5.44, "Dy": 1.81}, "method": "Learned potentials made this structure. NEP89 quenched the two films, and PET-MAD relaxed them, and then, with every mass set to 25 u, melted the middle of the stack at 5000 K, held it at 3200 K for 4.5 ps, cooled it to 1400 K in 9 ps and then to 100 K, and relaxed it. r²SCAN in our DFT code at 500 eV (PAW, Γ point, dipole correction) then relaxed it for up to 12 steps, towards 0.12 eV/Å. Atoms tagged 0 stayed where the potentials put them, and those tagged 2 moved as one body. The undoped stacks' and crystalline oxides' values were calculated beforehand in our DFT code, with the same PAW files. A threshold shift is the vacuum step of a blank, which is the same stack with a layer of HfO₂, less this stack's. The learned potential is poor for open 4f shells, so it melted Y in place of Dy, and only the DFT relaxation tells the two apart. There Dy is trivalent, with its 4f electrons held in the core, so their levels are left out of the gap.", "check_against_measurements": "This method missed its check: for six elements, differences between mean shifts were 0.32 V off, where 0.25 was allowed and predicting no change gives 0.44. That supports a large change's direction, and not its size. The other quantities are unchecked. No measured shift was compared for Ba. Measured with Dy alone, in other stacks: about −0.25 V from a 1 nm cap, of which an unknown share reached the interface (Van Elshocht et al., Journal of Vacuum Science and Technology B 27, 209, 2009).", "limits": "There is no silicon channel, gate metal or fixed charge, and the layer was put at the interface by hand. The potentials have no explicit long-range electrostatics. PET-MAD's energies favour large dipoles more than r²SCAN's do, so it probably exaggerates differences between layers. The slab's free faces can set its gap. The melt's height is fixed by an assumed volume for each oxide, which the added thickness mostly repeats.", "note": "This is one small glass. Its step scatters from glass to glass by 0.6 to 1.2 V, depending on the layer, so only the mean of many is a prediction. A state's shares are as our DFT code divides it among the atoms, and another division would give other shares.", "caution": "Some of these results are doubtful; see the notes after them.", "zero_of_the_shifts": "The blank only adds HfO₂ to HfO₂, which should shift nothing, yet its vacuum step lies 0.26 ± 0.05 V from that of the stack with no layer, for an unknown cause. So the zero of these shifts is unsure by about that much, and those from the blank were mostly more negative than the measured ones.", "threshold_shift_of_all_cells_V": {"mean": -1.202, "standard_error": 0.08, "cells": 128, "mean_from_the_stack_with_no_layer": -0.937}, "r2SCAN": {"vacuum_step_hafnia_less_silica_eV": -0.31, "slab_gap_eV": 3.91, "highest_filled_state_shares": {"Si": 0.0, "O": 0.94, "Hf": 0.01, "Ba": 0.02, "Dy": 0.03}, "lowest_empty_state_shares": {"Si": 0.0, "O": 0.42, "Hf": 0.58, "Ba": 0.0, "Dy": 0.0}, "threshold_shift_V": -1.603, "largest_force_left_eV_per_angstrom": 0.091, "dopants": {"Ba": {"effective_coordination_number": 5.96, "oxygen_bond_angstrom": 2.726, "share_of_its_oxygens_on_Si": 0.47, "share_of_its_oxygens_on_Hf": 0.57}, "Dy": {"effective_coordination_number": 5.17, "oxygen_bond_angstrom": 2.248, "share_of_its_oxygens_on_Si": 0.67, "share_of_its_oxygens_on_Hf": 0.33}}, "Si_O_Si_bridges": 42, "oxygens_on_one_Si": 12, "O_O_bonds": 0}, "structure_from_the_learned_potentials": {"cell_angstrom": [10.5, 10.5, 30.0], "elements": "Si Si O O O O Si Si O Si Si Si O O Si O O O O O Si Si Si O Si Si O O Si Si O Si O O O O O Si Si O O O O O O O O O O O Si O Si O O O Si O O O Si O O O O O O O O Si Si O O O O O O O O Hf Hf O Hf Hf O O Hf O O Hf Hf O O O Hf O O O O O O O Hf O O Hf Hf Hf Hf O O Hf Hf O O O Hf Hf O O O O O O Hf O O Hf Hf O O O O Hf O O Hf O O O Hf O Hf O Ba Ba Ba O Ba Ba O O O O O O Dy O O Ba Dy", "tags": "01010001011101111101010101100000111011110001101110110101101000011001101012222211222222211221121212121111111222211221222111212212121221111122111111111111111111111", "positions_angstrom": [[0.085, 1.847, 6.528], [1.186, 8.328, 9.597], [5.733, 1.923, 9.191], [3.254, 3.726, 12.552], [9.48, 2.924, 5.897], [9.494, 8.159, 6.468], [8.336, 3.964, 6.524], [3.987, 5.132, 12.95], [6.788, 7.422, 6.238], [2.917, 2.686, 11.339], [6.815, 1.597, 10.359], [2.779, 10.168, 11.786], [6.843, 3.628, 5.949], [4.053, 6.315, 11.813], [4.728, 7.733, 11.434], [5.5, 4.625, 13.209], [6.264, 7.948, 11.851], [7.611, 9.539, 13.248], [8.656, 5.58, 6.42], [8.913, 6.715, 13.669], [0.212, 9.227, 6.819], [10.396, 3.259, 11.74], [4.4, 2.756, 8.796], [9.676, 2.181, 12.672], [8.275, 7.118, 6.9], [8.832, 7.351, 10.026], [1.723, 9.404, 10.736], [4.267, 8.167, 5.457], [3.259, 9.254, 6.207], [3.869, 7.798, 8.575], [1.657, 8.867, 6.096], [5.261, 3.991, 6.21], [6.53, 2.715, 11.526], [8.449, 6.148, 11.053], [3.27, 5.789, 14.263], [4.216, 2.88, 5.585], [3.978, 9.067, 11.985], [6.632, 3.484, 12.966], [8.964, 5.591, 12.531], [3.595, 3.365, 10.039], [1.594, 2.156, 5.979], [10.28, 0.24, 6.332], [2.362, 7.375, 9.003], [4.806, 7.912, 9.842], [2.19, 10.479, 13.203], [8.092, 7.309, 8.52], [8.3, 1.61, 9.691], [1.334, 2.61, 11.337], [5.326, 7.336, 14.385], [3.715, 9.208, 7.778], [4.23, 6.662, 15.328], [8.447, 8.789, 10.737], [5.203, 6.975, 6.136], [3.579, 7.717, 16.41], [8.313, 3.641, 8.104], [6.647, 2.444, 14.188], [7.227, 9.257, 11.71], [0.012, 2.103, 8.13], [10.474, 7.376, 10.102], [4.516, 6.73, 7.576], [3.172, 1.799, 6.256], [5.078, 5.465, 5.51], [3.427, 1.845, 7.867], [10.392, 4.782, 12.392], [9.81, 3.592, 10.25], [3.462, 0.288, 5.7], [4.916, 3.97, 7.823], [3.463, 1.116, 11.299], [6.58, 0.116, 11.055], [9.313, 2.744, 8.998], [10.132, 9.754, 16.041], [0.502, 9.185, 8.438], [8.324, 0.198, 18.581], [4.362, 4.309, 22.73], [1.885, 2.554, 24.488], [4.694, 6.058, 24.542], [9.944, 2.551, 24.543], [1.886, 6.056, 24.489], [0.126, 3.727, 15.708], [4.281, 9.707, 17.316], [3.252, 9.555, 23.015], [7.134, 9.557, 24.487], [5.839, 7.804, 24.117], [0.588, 4.301, 24.118], [4.362, 0.806, 22.731], [1.834, 7.806, 22.529], [0.587, 7.802, 24.116], [3.467, 6.324, 20.926], [5.63, 9.854, 21.041], [0.59, 0.802, 24.118], [8.502, 9.554, 23.015], [10.072, 0.692, 15.245], [4.133, 8.101, 18.953], [9.614, 0.803, 22.73], [4.018, 6.177, 18.181], [7.084, 7.802, 22.53], [9.292, 4.856, 18.471], [1.885, 9.554, 24.488], [8.601, 9.179, 16.173], [7.136, 6.057, 24.489], [5.706, 1.965, 20.1], [3.116, 0.403, 18.615], [5.149, 3.924, 20.292], [6.94, 8.06, 19.588], [3.44, 2.574, 20.898], [2.09, 7.708, 20.208], [9.488, 7.782, 20.433], [3.251, 6.058, 23.015], [5.837, 0.805, 24.117], [4.694, 9.555, 24.542], [7.132, 2.554, 24.487], [8.672, 3.012, 18.604], [7.607, 6.03, 18.891], [9.945, 6.052, 24.54], [1.834, 4.305, 22.532], [8.735, 9.704, 20.904], [8.501, 2.552, 23.016], [8.502, 6.053, 23.015], [4.692, 2.558, 24.543], [0.65, 9.141, 20.061], [8.368, 6.15, 20.85], [4.647, 5.462, 16.389], [9.612, 4.301, 22.731], [4.005, 0.713, 16.077], [3.252, 2.557, 23.015], [7.084, 0.804, 22.531], [6.844, 4.0, 19.001], [5.837, 4.306, 24.118], [7.149, 0.509, 20.308], [7.082, 4.306, 22.532], [5.79, 10.341, 18.548], [1.834, 0.807, 22.53], [9.613, 7.804, 22.728], [7.341, 8.966, 17.773], [8.449, 2.101, 20.527], [0.538, 6.571, 20.628], [4.052, 0.671, 20.296], [2.096, 6.401, 18.489], [4.363, 7.807, 22.728], [9.944, 9.552, 24.542], [10.189, 0.224, 19.292], [5.597, 5.979, 19.708], [5.238, 7.916, 20.681], [3.252, 9.332, 20.959], [1.648, 1.838, 16.515], [10.273, 9.952, 12.906], [5.547, 2.935, 16.717], [8.001, 4.358, 13.058], [5.152, 0.142, 13.966], [0.287, 6.258, 16.37], [0.291, 10.124, 17.5], [5.994, 9.242, 16.249], [9.136, 7.682, 18.51], [7.126, 6.907, 17.087], [3.949, 4.164, 18.765], [0.105, 2.116, 18.829], [7.356, 7.8, 14.833], [0.42, 8.657, 15.21], [8.006, 2.566, 16.838], [1.268, 4.21, 20.035], [9.076, 2.637, 14.86]]}, "structure_after_r2SCAN": {"cell_angstrom": [10.5, 10.5, 30.0], "elements": "Si Si O O O O Si Si O Si Si Si O O Si O O O O O Si Si Si O Si Si O O Si Si O Si O O O O O Si Si O O O O O O O O O O O Si O Si O O O Si O O O Si O O O O O O O O Si Si O O O O O O O O Hf Hf O Hf Hf O O Hf O O Hf Hf O O O Hf O O O O O O O Hf O O Hf Hf Hf Hf O O Hf Hf O O O Hf Hf O O O O O O Hf O O Hf Hf O O O O Hf O O Hf O O O Hf O Hf O Ba Ba Ba O Ba Ba O O O O O O Dy O O Ba Dy", "tags": "01010001011101111101010101100000111011110001101110110101101000011001101012222211222222211221121212121111111222211221222111212212121221111122111111111111111111111", "positions_angstrom": [[0.085, 1.847, 6.528], [1.194, 8.33, 9.598], [5.733, 1.923, 9.191], [3.297, 3.728, 12.536], [9.48, 2.924, 5.897], [9.494, 8.159, 6.468], [8.336, 3.964, 6.524], [4.039, 5.151, 12.88], [6.788, 7.422, 6.238], [2.938, 2.698, 11.322], [6.835, 1.602, 10.339], [2.81, 10.185, 11.763], [6.843, 3.628, 5.949], [4.061, 6.334, 11.744], [4.752, 7.757, 11.418], [5.561, 4.663, 13.06], [6.301, 7.962, 11.779], [7.644, 9.571, 13.184], [8.656, 5.58, 6.42], [9.017, 6.785, 13.627], [0.212, 9.227, 6.819], [10.426, 3.307, 11.703], [4.4, 2.756, 8.796], [9.691, 2.242, 12.63], [8.275, 7.118, 6.9], [8.848, 7.36, 10.015], [1.749, 9.408, 10.718], [4.267, 8.167, 5.457], [3.259, 9.254, 6.207], [3.869, 7.798, 8.575], [1.657, 8.867, 6.096], [5.261, 3.991, 6.21], [6.616, 2.721, 11.508], [8.462, 6.163, 11.038], [3.365, 5.818, 14.205], [4.216, 2.88, 5.585], [3.997, 9.078, 11.992], [6.706, 3.532, 12.927], [9.024, 5.644, 12.511], [3.606, 3.392, 10.024], [1.594, 2.156, 5.979], [10.28, 0.24, 6.332], [2.362, 7.375, 9.003], [4.808, 7.967, 9.826], [2.213, 10.554, 13.157], [8.092, 7.309, 8.52], [8.316, 1.599, 9.665], [1.357, 2.646, 11.307], [5.459, 7.33, 14.283], [3.715, 9.208, 7.778], [4.361, 6.689, 15.236], [8.481, 8.814, 10.69], [5.203, 6.975, 6.136], [3.723, 7.772, 16.3], [8.313, 3.641, 8.104], [6.697, 2.526, 14.171], [7.253, 9.27, 11.658], [0.012, 2.103, 8.13], [10.488, 7.367, 10.084], [4.516, 6.73, 7.576], [3.172, 1.799, 6.256], [5.078, 5.465, 5.51], [3.427, 1.845, 7.867], [10.446, 4.832, 12.336], [9.822, 3.62, 10.219], [3.462, 0.288, 5.7], [4.916, 3.97, 7.823], [3.487, 1.13, 11.244], [6.583, 0.118, 11.004], [9.313, 2.744, 8.998], [10.216, 9.935, 15.976], [0.502, 9.185, 8.438], [8.406, 0.398, 18.48], [4.451, 4.535, 22.606], [1.974, 2.78, 24.364], [4.783, 6.285, 24.418], [10.033, 2.778, 24.419], [1.974, 6.282, 24.365], [0.194, 3.884, 15.642], [4.367, 9.842, 17.2], [3.34, 9.782, 22.891], [7.223, 9.783, 24.363], [5.928, 8.031, 23.993], [0.677, 4.527, 23.994], [4.451, 1.033, 22.607], [1.923, 8.033, 22.406], [0.676, 8.028, 23.992], [3.563, 6.555, 20.808], [5.723, 10.08, 20.892], [0.679, 1.028, 23.994], [8.591, 9.781, 22.891], [10.166, 0.866, 15.171], [4.211, 8.295, 18.829], [9.703, 1.029, 22.606], [4.12, 6.352, 18.066], [7.173, 8.028, 22.406], [9.409, 5.09, 18.351], [1.974, 9.78, 24.364], [8.678, 9.385, 16.067], [7.225, 6.284, 24.366], [5.794, 2.177, 19.921], [3.226, 0.617, 18.49], [5.255, 4.14, 20.204], [7.001, 8.269, 19.445], [3.553, 2.795, 20.786], [2.195, 7.927, 20.07], [9.608, 7.998, 20.324], [3.34, 6.284, 22.891], [5.926, 1.031, 23.994], [4.782, 9.781, 24.418], [7.221, 2.78, 24.363], [8.794, 3.252, 18.513], [7.707, 6.243, 18.791], [10.034, 6.279, 24.416], [1.923, 4.531, 22.408], [8.829, 9.922, 20.783], [8.59, 2.778, 22.892], [8.591, 6.279, 22.891], [4.78, 2.784, 24.419], [0.759, 9.361, 19.951], [8.462, 6.385, 20.732], [4.78, 5.513, 16.311], [9.701, 4.527, 22.607], [4.059, 0.822, 15.941], [3.34, 2.783, 22.891], [7.173, 1.03, 22.407], [6.973, 4.217, 18.927], [5.926, 4.532, 23.995], [7.24, 0.742, 20.19], [7.171, 4.533, 22.408], [5.871, 10.553, 18.378], [1.923, 1.033, 22.406], [9.702, 8.03, 22.604], [7.426, 9.187, 17.662], [8.552, 2.315, 20.424], [0.651, 6.786, 20.5], [4.14, 0.888, 20.178], [2.199, 6.583, 18.365], [4.452, 8.033, 22.604], [10.033, 9.779, 24.418], [10.263, 0.438, 19.22], [5.692, 6.178, 19.617], [5.328, 8.132, 20.569], [3.358, 9.546, 20.831], [1.744, 2.015, 16.438], [10.295, 10.06, 12.866], [5.624, 2.944, 16.76], [8.066, 4.417, 13.054], [5.243, 0.279, 13.871], [0.338, 6.41, 16.286], [0.364, 10.328, 17.427], [6.058, 9.363, 16.126], [9.222, 7.902, 18.413], [7.252, 7.088, 16.97], [4.052, 4.363, 18.68], [0.208, 2.322, 18.748], [7.455, 7.881, 14.804], [0.502, 8.827, 15.154], [8.099, 2.74, 16.78], [1.404, 4.432, 19.904], [9.144, 2.778, 14.819]]}, "notes_on_the_results": {"known_limit": "Where our DFT code holds a lanthanide's 4f shell in the core, it uses pslibrary's PAW files with an added f projector. That projector was set by agreement with VASP, so a repeat in VASP isn't wholly independent. "}, "run_times": ["melt and quench of 2 cells with the learned potential PET-MAD, 64 runs (161 atoms): 2,192 to 5,043 s each on 4 vCPUs (AMD EPYC, Intel Xeon).", "r²SCAN relaxation in our DFT code, 128 runs (161 atoms): 113 to 1,314 s each on 16 vCPUs (AMD EPYC, Intel Xeon).", "HSE06 single point in our DFT code, 4 runs (161 atoms): 537 to 1,134 s each on 16 vCPUs (AMD EPYC, Intel Xeon)."]}